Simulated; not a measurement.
{"formula": "ZrTaTe4", "space_group": "C2/m", "property": "relaxed structure and formation energy", "method": {"name": "r²SCAN+rVV10", "program": "dft", "known_error": "On layered crystals in our tests, it missed measured formation enthalpies by 0.08 eV per atom and volumes by 1.9% on average. Its competing phases and elements may have used any of our builds. Put on one zero, their energies agreed within 0.13 meV per atom in nine of ten, but about one magnetic run in fifty ended in another state."}, "notes": ["A learned potential took the relaxation's first steps, and DFT finished it. No distortion of lower symmetry was looked for, except any that an order of spins or orbitals brings, so the crystal may be unstable against one.", "The values with spin–orbit coupling rest on a further run, with no atom moved. All the others leave it out.", "The hull is built from a list of measured and predicted phases of these elements, in the same method. Most of those were relaxed by a learned potential and then loosely by DFT, which in a few left the potential's cell as it was.", "In our tests the cohesive energies of 22 transition metals missed by 0.4 eV per atom on average, and a compound carries its elements' errors in proportion.", "The states at the Fermi level are averaged over about 0.1 eV.", "A label such as Te1 counts that element's sites, in the structure's order.", "The formation energy is relative to ω-Zr (lower in r²SCAN+rVV10 than its usual form), bcc Ta and trigonal Te."], "caution": "Some of these results are doubtful; see the notes after them.", "values": {"formation_energy_eV_per_atom": -0.703, "energy_above_hull_meV_per_atom": 40, "cohesive_energy_eV_per_atom": 4.76, "band_gap_eV": 0.0, "states_at_fermi_level_per_eV_per_atom": 0.46, "unenhanced_sommerfeld_coefficient_mJ_per_K2_per_mol_of_atoms": 1.08, "density_g_per_cm3": 7.49, "volume_Å3_per_atom": 28.93, "magnetic_order": "none", "formation_energy_with_spin_orbit_eV_per_atom": -0.699, "band_gap_with_spin_orbit_eV": 0.0, "states_at_fermi_level_with_spin_orbit_per_eV_per_atom": 0.48, "dimensions_of_bonding": 2, "is_polar": false, "nearest_neighbours_Å": {"Ta–Te": 2.81, "Zr–Te": 2.88}, "neighbours": {"Zr": "6 Te at 2.88 Å [ZrTe₆ octahedron, angles 84 to 96°]", "Ta": "6 Te (2 at 2.81 and 4 at 2.82 Å) [TaTe₆ octahedron, angles 83 to 97°]", "Te1": "2 Ta at 2.82 Å and 1 Zr at 2.88 Å", "Te2": "1 Ta at 2.81 Å and 2 Zr at 2.88 Å"}, "shortest_distances_of_other_pairs_Å": {"Zr–Zr": 3.84, "Ta–Ta": 3.84, "Zr–Ta": 3.84}, "lowest_mixture_of_other_formulas": [{"formula": "TaTe2", "space_group": "C2/m", "share_of_atoms": 0.5, "formation_energy_eV_per_atom": -0.428, "structure_is_from": "the Materials Project"}, {"formula": "ZrTe2", "space_group": "P-3m1", "share_of_atoms": 0.5, "formation_energy_eV_per_atom": -1.057, "structure_is_from": "the Materials Project"}], "energy_above_that_mixture_meV_per_atom": 40}, "structure": {"cell": {"a": 15.185, "b": 3.835, "c": 6.649, "beta": 116.31}, "sites": [["Zr", "2a", 0, 0, 0], ["Ta", "2d", 0, 0.5, 0.5], ["Te", "4i", 0.1301, 0, 0.4726], ["Te", "4i", 0.3676, 0, 0.0412]], "relaxed_in": "r²SCAN+rVV10", "before_relaxation": {"source": "a calculated one from the Alexandria database", "space_group": "C2/m", "cell": {"a": 15.628, "b": 3.824, "c": 6.623, "beta": 115.04}, "sites": [["Zr", "2a", 0, 0, 0], ["Ta", "2d", 0, 0.5, 0.5], ["Te", "4i", 0.1275, 0, 0.4686], ["Te", "4i", 0.37, 0, 0.0446]]}}, "notes_on_the_results": {"notes": ["Through its 6 Te, Zr shares edges with 2 Zr and 4 Ta. Through its 6 Te, Ta shares edges with 4 Zr and 2 Ta.", "The strongest bonds, judged by their lengths, form layers, and the shortest contact between those is Te–Te at 3.87 Å.", "Another structure of this formula, one from the Materials Project in space group P-3m1, lies 3 meV per atom above the crystal, which counts as a tie, and has nearly the same volume.", "No lower state came from starting with parallel or opposed spins."]}, "run_times": {"relaxation_and_ground_state": ["The learned potential PET-MAD, first guess at the structure, which DFT may not use (6 atoms): 8 s on 4 vCPUs (Intel Xeon).", "r²SCAN+rVV10 single point, 4 runs (6 atoms): from 8 s (192 k-points, light settings) to 15 s (48 k-points, spin-polarised) on 4 vCPUs (AMD EPYC), summing to 40 s.", "r²SCAN+rVV10 single point, 7 runs (spin-polarised, light settings): from 6 s (6 atoms, 192 k-points) to 28 s (12 atoms, 120 k-points) on 16 vCPUs (AMD EPYC), summing to 92 s.", "r²SCAN+rVV10 relaxation, 2 runs (6 atoms): 15 s (240 k-points, 8 steps) and 18 s (512 k-points, 7 steps) on 16 vCPUs (AMD EPYC).", "r²SCAN+rVV10 single point with band energies (6 atoms, 240 k-points, bands at 372 k-points): 11 s on 16 vCPUs (AMD EPYC).", "r²SCAN+rVV10 single point with density of states (6 atoms, 135 k-points, 1,080-point k-mesh for the density of states): 6 s on 16 vCPUs (AMD EPYC).", "r²SCAN+rVV10+SOC single point with density of states (6 atoms, 135 k-points, 1,080-point k-mesh for the density of states): 28 s on 16 vCPUs (AMD EPYC).", "Together these used 49 vCPU-minutes."]}}